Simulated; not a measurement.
{"formula": "NbOCl3", "space_group": "P4_2/mnm", "property": "spin–orbit splittings at the band edges", "method": {"name": "r²SCAN with spin–orbit coupling", "program": "dft", "known_error": "In our tests on 11 semiconductors with no atom heavier than tellurium, r²SCAN's split-off energies were typically 5% under the measured ones (in Carrier and Wei, arXiv:cond-mat/0403409), while its gaps are usually too narrow, and its spin splittings have had only one test against measurement (Sakano et al., arXiv:1205.3005)."}, "notes": ["The bands, and so the gap, were made self-consistent with spin–orbit coupling, with no atom moved.", "The crystal has an inversion, which with time reversal keeps every level twofold, so no band's spins are split.", "Coordinates of k are in the reciprocal axes of the conventional cell.", "The remaining notes are on the crystal's structure and ground state.", "A measured crystal that otherwise matches it is reported with a distortion to a lower symmetry, which the calculated one lacks.", "The gap of a halide in r²SCAN+rVV10 is typically 25 to 35% too narrow, by our tests."], "caution": "The crystal's structure or ground state is in some doubt; see the notes after the results.", "values": {"r²SCAN_gap_without_the_coupling_eV": 2.75, "r²SCAN_gap_with_the_coupling_eV": 2.74, "valence_top_at": "near k = (0.5, 0.5, 0.23)", "conduction_bottom_at": "Γ", "valence_spin_splitting_meV": 0, "valence_spin_splitting_coefficient_α_eV_Å": 0, "conduction_spin_splitting_meV": 0, "conduction_spin_splitting_coefficient_α_eV_Å": 0}, "structure": {"cell": {"a": 10.909, "c": 3.789}, "sites": [["Nb", "4f", 0.1273, 0.1273, 0], ["O", "4g", 0.3879, 0.6121, 0], ["Cl", "4g", 0.1069, 0.8931, 0], ["Cl", "8i", 0.108, 0.3352, 0]], "relaxed_in": "r²SCAN+rVV10", "starting_structure": "a calculated one from the Materials Project"}, "ground_state": {"method": "r²SCAN+rVV10", "program": "dft", "energy_above_hull_meV_per_atom": 5, "magnetic_order": "none"}, "notes_on_the_results": {"notes": ["Without the coupling, neither edge is a threefold level that lies clear of the other bands, so no split-off energy is given.", "The remaining notes are on the crystal's structure and ground state.", "The crystal lies 5 meV per atom above another structure of this formula, a measured one (COD 1535257) in space group P-42_1m."]}, "run_times": {"this_property": ["r²SCAN single point, 2 runs (20 atoms): 8 s (24 k-points) and 9 s (80 k-points) on 4 vCPUs (AMD EPYC).", "r²SCAN single point with band energies (20 atoms, 24 k-points, bands at 34 k-points): 9 s on 16 vCPUs (AMD EPYC).", "r²SCAN single point with band energies, 2 runs (20 atoms, 24 k-points): 13 s (bands at 11 k-points) and 15 s (bands at 14 k-points) on 4 vCPUs (AMD EPYC).", "r²SCAN+SOC single point with band energies (20 atoms, 24 k-points, with a search for the band edges over many further k-points): 20 s on 16 vCPUs (AMD EPYC).", "Together these used 11 vCPU-minutes."]}}